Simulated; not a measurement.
{"formula": "LuNbN2", "space_group": "P6_3/mmc", "property": "refractive index and optical absorption", "method": {"name": "r²SCAN by independent particles, moved to HSE06's gap, without excitons, local fields, phonons or spin–orbit coupling", "program": "dft", "known_error": "In our tests on 54 crystals with direct gaps over 1.2 eV, it missed the refractive index measured below the gap by 3% on average, while Abbe numbers were about a quarter too high, and absorption near the edge was often only half the measured."}, "caution": "Some of these results are doubtful; see the notes after them.", "values": {"refractive_index_at_long_wavelengths": 4.02, "electronic_permittivity": 16.2, "refractive_index_at_589_nm": 5.11, "refractive_index_at_589_nm_by_polarisation": {"across c": 5.35, "along c": 4.6}, "birefringence_at_long_wavelengths": 0.636, "birefringence_at_589_nm": 0.754, "abbe_number": null, "onset_of_direct_absorption_at_1_per_μm_eV": 0.75, "onset_above_band_gap_eV": 0.07, "onset_of_direct_absorption_at_10_per_μm_eV": 1.97, "direct_absorption_at_589_nm_per_μm": 24, "efficiency_of_an_ideal_solar_cell_0.5_μm_thick_by_direct_absorption_percent": 21.2}, "structure": {"cell": {"a": 3.145, "c": 10.876}, "sites": [["Lu", "2a", 0, 0, 0], ["Nb", "2c", "1/3", "2/3", 0.25], ["N", "4f", "1/3", "2/3", 0.6282]], "relaxed_in": "r²SCAN", "starting_structure": "a calculated one, made by putting other elements into a structure from the Materials Project or the Crystallography Open Database and relaxing it with the learned potential PET-OMat"}, "ground_state": {"method": "r²SCAN", "program": "dft", "energy_above_hull_meV_per_atom": 0, "magnetic_order": "none"}, "notes_on_the_results": {"notes": ["Every transition is moved up by 0.39 eV, which makes the least direct gap 0.74 eV, as in HSE06. The band gap in HSE06 is 0.68 eV, and without phonons nothing is absorbed between the two.", "The transition across r²SCAN's least direct gap, at Γ, is allowed: its Kane energy 2|p|²/m is 5.01 eV, as a mean over polarisations (7.5 across c and 0.00 along c). That is summed over the 2 transitions within about 0.03 eV of the lowest.", "Some polarisation reaches 1 per μm at 0.74 eV, and at 1.76 eV all of them do, a spread of 1.02 eV. By axis, it is first reached at 0.74 eV across c and 1.76 eV along c.", "Up to 8 eV, the mean ε₂, smoothed by 0.1 eV, has peaks of 17 at 2.3 eV, 21 at 3.4 eV and 9.8 at 5.9 eV.", "Light of 589 nm lies above the direct gap, so the index there is the real part of a complex one, which we haven't tested and which can change fast with the wavelength. The mean index doesn't rise from 656 nm to 486, where it is 4.77 and 4.15, so it has no Abbe number.", "Sunlight (AM1.5G) offers 61.0 mA/cm² above the band gap of 0.68 eV, of which a film 500 nm thick on a mirror, with no reflection at its front, absorbs 56.9 by direct transitions. With only the radiative loss of a perfect absorber with that gap, a film's efficiency would be 21.2%. That is as uncertain as the absorption near the edge.", "The shift exceeds the gap that it corrects, so the strength of the absorption near the edge is uncertain.", "Spin–orbit coupling, which is left out, narrows the least direct gap by 0.11 eV, and may move the onsets by as much.", "The onsets share the error of HSE06's gap. In our tests on 27 semiconductors to which it gave under 1 eV, HSE06 missed the measured gap by 0.2 eV on average.", "The remaining notes are on the crystal's structure and ground state.", "In r²SCAN, a gap as narrow as this crystal's is often half the real one, or less."]}, "run_times": {"this_property": ["HSE06 single point with band energies (8 atoms, 243 k-points, bands at 3 k-points): 26 s on 16 vCPUs (Intel Xeon).", "HSE06 single point (8 atoms, 243 k-points): 8 s on 16 vCPUs (AMD EPYC).", "r²SCAN single point with independent-particle optics (8 atoms, 484 k-points, 91 bands, k·p interpolation between the k-points): 35 s on 4 vCPUs (AMD EPYC).", "r²SCAN single point with independent-particle optics (8 atoms, 484 k-points, 1 k-point for the optics, 30 empty bands): 10 s on 4 vCPUs (Intel Xeon).", "Together these used 12 vCPU-minutes."]}}